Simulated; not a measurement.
{"formula": "TiAl3", "space_group": "I4/mmm", "property": "orbital make-up of the electronic states", "method": {"name": "r²SCAN, with Löwdin's projections of the states", "program": "our DFT code", "known_error": "In our tests on 61 crystals, our DFT code and VASP agreed within 0.05 eV on a centre and 1 point on a share nine times in ten, but another choice of orbitals often changes a share by 10 to 60% of itself, and typically moves a centre by 0.1 eV, or by 0.3 for an early metal's d and 0.7 for a metal's p."}, "notes": ["Our DFT code projects the states on free atoms' orbitals, made orthogonal by Löwdin's method, and our own script averages over energy, so counts and shares are approximate.", "A shell's centre is the mean energy of the middle 80% of its filled states, over all its element's atoms, and its marks are the means around their 10% and 90% points. Its count includes its share of the bonds, so a formally empty shell has one too.", "Energies are from the Fermi level, and states are counted down to −17 eV. A shell may have gaps between its marks, so its centre is a mean and needn't be a level. Weight in a distant band can pull a mark far out, and the centre too.", "Densities of states are of both spins, and are converged to about 5%, except beside narrow peaks and in dips. Those at the Fermi level are averaged over about 0.1 eV, so beside a steep edge they take in its tail.", "The rest of the states lies in shells that aren't named, such as most elements' outer s, or in no orbital, as between the atoms. Most metals' empty p shells aren't projected on, so their neighbours' counts and shares take in part of that weight."], "caution": "The crystal's structure or ground state is in some doubt; see the notes after the results.", "values": {"filled_shells": {"Ti 3d": {"electrons_per_atom": 3.1, "centre_eV": -1.43, "lower_mark_eV": -4.3, "upper_mark_eV": -0.3}, "Al 3p": {"electrons_per_atom": 2.2, "centre_eV": -3.53, "lower_mark_eV": -7.7, "upper_mark_eV": -0.8}}, "states_at_the_fermi_level_per_eV_per_atom": 0.39, "mean_states_per_eV_per_atom_in_ranges_from_the_fermi_level": {"−1.5 to 0 eV": 0.64, "−0.3 to 0 eV": 0.48, "0 to 0.3 eV": 0.36, "0 to 1.5 eV": 0.31}, "shares_at_the_fermi_level_percent": {"Ti 3d": 67, "Al 3p": 25, "the rest": 8}, "states_at_the_fermi_level_per_eV_per_atom_of_its_element": {"Ti 3d": 1.05, "Al 3p": 0.13}}, "structure": {"cell": {"a": 3.824, "c": 8.561}, "sites": [["Ti", "2a", 0, 0, 0], ["Al", "2b", 0, 0, 0.5], ["Al", "4d", 0, 0.5, 0.25]], "relaxed_in": "r²SCAN", "starting_structure": "a calculated one from the Materials Project"}, "ground_state": {"method": "r²SCAN", "program": "our DFT code", "energy_above_hull_meV_per_atom": 10, "magnetic_order": "none"}, "notes_on_the_results": {"notes": ["Within 1.5 eV of the Fermi level the density of states, per eV and atom and averaged over about 0.1 eV, is highest (0.89) at −1.20 eV. It stays above half of that from −2.38 to −0.12 eV. Within 1.5 eV of the Fermi level it is lowest (0.11) at +0.95 eV.", "The remaining notes are on the crystal's structure and ground state.", "The crystal lies 10 meV per atom above another structure of this formula, in space group I4/mmm too but with its atoms arranged differently."]}, "run_times": {"this_property": ["Our DFT code, r²SCAN single point with density of states (4 atoms, 10×10×10 k-mesh, 19×19×19 k-mesh for the density of states): 14 s on 4 vCPUs (AMD EPYC)."]}}